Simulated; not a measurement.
{"formula": "MgIn4Ga4", "space_group": "I4/mmm", "property": "Bader charges", "method": {"name": "r²SCAN, with Bader's analysis of the density", "program": "our DFT code", "known_error": "In our tests on over 100 crystals, our DFT code's and VASP's mean charges of an element differed by 0.01 e in the median, and by about 0.3 e at most, in perchlorates, where our DFT code's match a calculation with all the electrons."}, "notes": ["A Bader charge is not an oxidation state: in a salt it's usually smaller, and in an alloy it also counts how the atoms share the space.", "Our own script averages the atoms' charges, and gives any maximum of the density on a bond between two like atoms of a non-metal or metalloid to those atoms.", "Electrons between the atoms, as in an electride, count as an atom's unless the density has a maximum there."], "structure": {"cell": {"a": 9.308, "c": 4.539}, "sites": [["Mg", "2a", 0, 0, 0], ["In", "8h", 0.3308, 0.3308, 0], ["Ga", "8i", 0.3449, 0, 0]], "relaxed_in": "r²SCAN", "starting_structure": "a calculated one from the Alexandria database"}, "values": {"mean_charges_e": {"Mg": 1.44, "In": -0.16, "Ga": -0.2}, "mean_basin_volumes_Å3": {"Mg": 8.3, "In": 25.6, "Ga": 21.5}}, "ground_state": {"method": "r²SCAN", "program": "our DFT code", "energy_above_hull_meV_per_atom": 116, "magnetic_order": "none"}, "run_times": {"this_property": ["Our DFT code, r²SCAN single point with Bader charges (9 atoms, 648 k-points): 15 s on 4 vCPUs (AMD EPYC)."]}}